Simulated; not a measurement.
{"formula": "TeSe2O6", "space_group": "P2_1/c", "property": "phonon spectrum", "method": {"name": "harmonic phonons by finite displacements in r²SCAN", "program": "Our DFT code for the forces and phonopy 4.13 for the interpolation, with our own scripts for the force constants and sums", "known_error": "In our tests of r²SCAN, 11 of 136 crystals with a measured structure had an imaginary mode, and in 7 crystals whose lowest mode was at 20i to 73i cm⁻¹, VASP's lay within 9 cm⁻¹ of it."}, "notes": ["The force constants are from frozen waves at 8 distinct wavevectors, on a superlattice that is at least 9 Å across.", "The LO–TO splitting is from Born charges and ε∞ found by perturbation theory in our DFT code with r²SCAN.", "The zone's boundary is listed only where a wave doubles the cell.", "The dispersion's lines are in the reciprocal axes of the conventional cell, and run from Γ up to the wave that doubles the primitive cell. A point with * is interpolated, which is least sure for the lowest branches, and can make a real mode imaginary. At ζ = 0 the longitudinal modes have their shift for that direction. On a superlattice under 10 Å across, a low mode with * can be off by half or more, as one was in our test of HfVGe.", "A negative frequency is an imaginary one.", "Wavevectors q are in the reciprocal axes of the conventional cell.", "The values leave out spin–orbit coupling.", "The remaining notes are on the crystal's structure and ground state.", "The gap in r²SCAN is typically 20 to 30% too narrow, by our tests.", "With spin–orbit coupling a gap in r²SCAN is usually too narrow, so it needn't be nearer the real one than the gap without."], "caution": "Some of these results are doubtful; see the notes after them.", "structure": {"cell": {"a": 4.93, "b": 8.901, "c": 7.157, "beta": 109.36}, "sites": [["Te", "2a", 0, 0, 0], ["Se", "4e", 0.3584, 0.1459, 0.6765], ["O", "4e", 0.0958, 0.0486, 0.7306], ["O", "4e", 0.2504, 0.1723, 0.1893], ["O", "4e", 0.37, 0.6478, 0.5986]], "relaxed_in": "r²SCAN", "starting_structure": "a calculated one from the Open Quantum Materials Database"}, "values": {"has_imaginary_modes": true, "most_imaginary_frequency_cm-1": -186, "most_imaginary_at": "q = (1/2, 0, 0)", "highest_frequency_cm-1": 824, "optical_frequencies_at_gamma_cm-1": [-168, -167, -129, -82, 19, 31, 40, 66, 85, 86, 105, 108, 111, 118, 126, 129, 131, 135, 142, 154, 158, 206, 223, 231, 238, 266, 298, 311, 317, 329, 334, 335, 340, 360, 366, 425, 430, 431, 453, 545, 559, 578, 592, 658, 668, 669, 770, 781, 796, 809, 819], "frequencies_at_zone_boundary_cm-1": {"q = (1/2, 0, 0)": [-186, -183, -113, -101, 39, 46, 48, 66, 68, 77, 78, 78, 89, 93, 96, 108, 113, 120, 126, 136, 138, 154, 157, 172, 224, 228, 230, 231, 270, 278, 310, 319, 330, 335, 342, 347, 350, 357, 423, 435, 439, 453, 553, 560, 582, 597, 659, 668, 775, 776, 777, 794, 812, 818], "q = (1/2, 1/2, 1/2)": [-185, -185, -99, -99, 45, 45, 55, 55, 63, 63, 88, 88, 107, 107, 113, 113, 119, 119, 140, 140, 143, 143, 151, 151, 218, 218, 250, 250, 269, 269, 324, 324, 334, 334, 342, 342, 345, 345, 430, 430, 446, 446, 553, 553, 598, 598, 664, 664, 768, 768, 776, 776, 822, 822], "q = (0, 1/2, 1/2)": [-166, -166, -89, -89, 38, 38, 51, 51, 53, 53, 64, 64, 87, 87, 116, 116, 120, 120, 142, 142, 143, 143, 163, 163, 220, 220, 225, 225, 283, 283, 314, 314, 329, 329, 348, 348, 361, 361, 429, 429, 440, 440, 552, 552, 594, 594, 664, 664, 751, 751, 791, 791, 817, 817], "q = (1/2, 1/2, 0)": [-113, -113, 23, 23, 47, 47, 59, 59, 78, 78, 88, 88, 98, 98, 111, 111, 131, 131, 144, 144, 149, 149, 179, 179, 207, 207, 232, 232, 248, 248, 319, 319, 337, 337, 342, 342, 357, 357, 423, 423, 447, 447, 577, 577, 588, 588, 644, 644, 765, 765, 791, 791, 817, 817], "q = (0, 1/2, 0)": [-110, -110, -31, -31, 33, 33, 45, 45, 75, 75, 86, 86, 111, 111, 114, 114, 125, 125, 137, 137, 142, 142, 173, 173, 227, 227, 250, 250, 284, 284, 315, 315, 334, 334, 340, 340, 365, 365, 421, 421, 444, 444, 577, 577, 608, 608, 668, 668, 766, 766, 798, 798, 811, 811], "q = (1/2, 0, 1/2)": [-108, -108, 48, 48, 51, 51, 61, 61, 78, 78, 83, 83, 98, 98, 111, 111, 128, 128, 148, 148, 151, 151, 183, 183, 214, 214, 222, 222, 268, 268, 320, 320, 332, 332, 343, 343, 353, 353, 425, 425, 445, 445, 575, 575, 595, 595, 642, 642, 757, 757, 796, 796, 815, 815], "q = (0, 0, 1/2)": [-83, -83, -17, -17, 43, 43, 56, 56, 74, 74, 99, 99, 109, 109, 111, 111, 122, 122, 144, 144, 152, 152, 167, 167, 205, 205, 244, 244, 298, 298, 314, 314, 333, 333, 348, 348, 358, 358, 423, 423, 446, 446, 585, 585, 597, 597, 664, 664, 717, 717, 799, 799, 816, 816]}, "dispersion_cm-1": {"(ζ, 0, 0)": {"ζ = 0": [-168, -129, -103, 0, 0, 0, 19, 31, 40, 60, 66, 85, 87, 105, 108, 112, 118, 129, 131, 135, 142, 153, 158, 204, 223, 231, 238, 266, 296, 298, 313, 317, 329, 334, 335, 347, 360, 366, 430, 431, 441, 453, 545, 578, 580, 658, 668, 669, 756, 770, 792, 796, 809, 819], "ζ = 1/4*": [-125, -104, -58, -15, 17, 44, 50, 61, 64, 79, 85, 97, 98, 101, 105, 109, 119, 121, 124, 138, 154, 154, 164, 180, 188, 203, 221, 241, 262, 293, 319, 321, 325, 333, 342, 342, 357, 366, 426, 433, 438, 445, 563, 574, 594, 605, 622, 668, 765, 769, 799, 806, 812, 816], "ζ = 1/2": [-186, -183, -113, -101, 39, 46, 48, 66, 68, 77, 78, 78, 89, 93, 96, 108, 113, 120, 126, 136, 138, 154, 157, 172, 224, 228, 230, 231, 270, 278, 310, 319, 330, 335, 342, 347, 350, 357, 423, 435, 439, 453, 553, 560, 582, 597, 659, 668, 775, 776, 777, 794, 812, 818]}, "(0, ζ, 0)": {"ζ = 0": [-167, -132, -82, -35, 0, 0, 0, 19, 40, 45, 85, 87, 102, 105, 108, 111, 126, 129, 129, 132, 135, 142, 158, 206, 222, 231, 238, 266, 294, 298, 311, 318, 329, 334, 340, 340, 360, 366, 425, 430, 431, 453, 559, 571, 592, 658, 668, 669, 757, 781, 784, 796, 809, 819], "ζ = 1/4*": [-124, -119, -75, -31, 13, 34, 37, 41, 42, 57, 80, 83, 102, 108, 109, 120, 120, 127, 128, 134, 139, 141, 164, 202, 204, 238, 242, 264, 288, 292, 313, 317, 332, 334, 340, 340, 361, 367, 423, 424, 438, 450, 568, 573, 591, 642, 668, 668, 759, 775, 789, 801, 807, 817], "ζ = 1/2": [-110, -110, -31, -31, 33, 33, 45, 45, 75, 75, 86, 86, 111, 111, 114, 114, 125, 125, 137, 137, 142, 142, 173, 173, 227, 227, 250, 250, 284, 284, 315, 315, 334, 334, 340, 340, 365, 365, 421, 421, 444, 444, 577, 577, 608, 608, 668, 668, 766, 766, 798, 798, 811, 811]}, "(0, 0, ζ)": {"ζ = 0": [-168, -129, -115, 0, 0, 0, 19, 31, 40, 63, 66, 87, 105, 105, 108, 118, 118, 129, 131, 135, 142, 152, 153, 176, 223, 231, 238, 266, 287, 298, 313, 317, 329, 334, 335, 360, 365, 366, 430, 431, 432, 453, 545, 578, 590, 658, 668, 669, 669, 770, 796, 798, 809, 819], "ζ = 1/4*": [-115, -102, -93, 20, 25, 27, 34, 47, 56, 71, 78, 83, 105, 109, 112, 117, 121, 126, 133, 138, 138, 154, 161, 170, 203, 230, 235, 262, 292, 298, 313, 316, 330, 334, 339, 358, 360, 363, 426, 427, 437, 452, 557, 582, 590, 634, 665, 666, 689, 750, 798, 801, 810, 819], "ζ = 1/2": [-83, -83, -17, -17, 43, 43, 56, 56, 74, 74, 99, 99, 109, 109, 111, 111, 122, 122, 144, 144, 152, 152, 167, 167, 205, 205, 244, 244, 298, 298, 314, 314, 333, 333, 348, 348, 358, 358, 423, 423, 446, 446, 585, 585, 597, 597, 664, 664, 717, 717, 799, 799, 816, 816]}}, "density_of_states": {"bin_width_cm-1": 50, "percent_of_modes": [5, 12, 14, 6, 7, 4, 11, 4, 7, 1, 0, 6, 3, 2, 1, 5, 5], "percent_imaginary": 7.4}, "mean_frequency_cm-1": null, "zero_point_energy_meV_per_atom": null, "vibrational_entropy_J_per_K_mol_atoms": null, "isochoric_heat_capacity_J_per_K_mol_atoms": null}, "ground_state": {"method": "r²SCAN", "program": "our DFT code", "energy_above_hull_meV_per_atom": 72, "magnetic_order": "none"}, "notes_on_the_results": {"notes": ["There are imaginary modes at 8 of the 8 wavevectors that were calculated. The lowest calculated mode is 186i cm⁻¹ at q = (1/2, 0, 0). It has 78% of its kinetic energy on O, 12% on Se and 11% on Te. O moves furthest. So the crystal would distort at 0 K, unless zero-point motion prevents it. Heat can make such a structure stable, which harmonic phonons can't show.", "The optical frequencies at Γ are without the shift of the longitudinal modes, which takes none above the highest.", "The sums over the modes don't count as values, since they need every mode to be real. With every imaginary mode, which is 7.4% of all, taken as a real one of the same size, the sums over the zone give a mean frequency of 309 cm⁻¹, a zero-point energy of 57.4 meV per atom, and at 298 K an entropy of 27.3 and a heat capacity of 19.9 J/(K·mol of atoms). The lowest gap in the spectrum runs from 367 to 420 cm⁻¹."]}, "run_times": {"this_property": ["Our DFT code, r²SCAN single point (18 atoms, 96 k-points): 43 s on 4 vCPUs (AMD EPYC).", "Our DFT code, r²SCAN single point, 131 runs: from 12 s (18 atoms, 96 k-points) to 59 s (36 atoms, 48 k-points) on 16 vCPUs, summing to 64 min.", "Our DFT code, r²SCAN DFPT permittivity and Born charges with their ground state (18 atoms, 48 k-points, further k-points of its own for the field's response): 47 s on 16 vCPUs (AMD EPYC).", "phonopy, phonon spectrum and thermal properties from given force constants (18 atoms): 5 s on 4 vCPUs (AMD EPYC).", "phonopy, phonon density of states from given force constants (18 atoms): 3 s on 4 vCPUs (AMD EPYC).", "phonopy, phonon dispersion from given force constants (18 atoms): 1 s on 4 vCPUs (AMD EPYC).", "Together these used 17 vCPU-hours."]}}